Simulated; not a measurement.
{"formula": "Sr4OI6", "space_group": "P6_3mc", "property": "phonon spectrum", "method": {"name": "harmonic phonons by finite displacements in r²SCAN+rVV10", "program": "The DFT code for the forces and phonopy 4.13 for the interpolation, with our own scripts for the force constants and sums", "known_error": "In our tests of r²SCAN on insulators without moments, the highest optical frequency at Γ, without any longitudinal shift, was typically 1.3% from the measured one (91 crystals) and the entropy at 298 K 1.2% (62), with nine in ten within about 6 and 4%, but one soft polar mode was 30% too low."}, "notes": ["The force constants are from frozen waves at 4 distinct wavevectors, on a superlattice that is at least 16 Å across.", "The LO–TO splitting is from Born charges and ε∞ found by perturbation theory with r²SCAN.", "The optical frequencies at Γ are without the shift of the longitudinal modes.", "The sums over the modes are given whether or not the crystal survives to each temperature, and leave out anharmonicity and thermal expansion.", "An instability between the calculated wavevectors could be missed, as could a weak one to a uniform strain.", "The Debye temperature is that of a Debye spectrum with the same mean frequency, and can lie far from the usual one, which rests on the sound waves.", "The dispersion's lines are in the reciprocal axes of the conventional cell, and run from Γ up to the wave that doubles the primitive cell. A point with * is interpolated, which is least sure for the lowest branches, and can make a real mode imaginary. At ζ = 0 the longitudinal modes have their shift for that direction.", "The values leave out spin–orbit coupling.", "The remaining notes are on the crystal's structure and ground state.", "The gap of a halide in r²SCAN+rVV10 is typically 25 to 35% too narrow, by our tests.", "With spin–orbit coupling a gap in r²SCAN+rVV10 is usually too narrow, so it needn't be nearer the real one than the gap without."], "caution": "The crystal's structure or ground state is in some doubt; see the notes after the results.", "values": {"has_imaginary_modes": false, "highest_frequency_cm-1": 369, "optical_frequencies_at_gamma_cm-1": [43, 43, 47, 47, 49, 50, 50, 52, 52, 53, 58, 58, 62, 63, 63, 64, 67, 68, 70, 70, 71, 72, 72, 76, 76, 77, 77, 78, 79, 85, 85, 86, 90, 90, 93, 93, 95, 101, 104, 104, 104, 107, 107, 107, 113, 114, 114, 119, 119, 120, 120, 133, 135, 135, 136, 174, 180, 332, 332, 338, 338, 341, 342], "highest_longitudinal_frequency_at_gamma_cm-1": 369, "frequencies_at_zone_boundary_cm-1": {"M": [24, 27, 30, 35, 44, 46, 46, 47, 48, 50, 50, 52, 55, 56, 64, 64, 64, 64, 66, 67, 68, 69, 70, 73, 73, 75, 75, 76, 77, 81, 82, 84, 84, 86, 88, 88, 89, 91, 91, 96, 99, 103, 104, 107, 108, 108, 110, 110, 116, 118, 121, 121, 122, 124, 126, 129, 140, 144, 173, 175, 329, 339, 341, 341, 343, 357], "A": [29, 29, 29, 29, 49, 49, 49, 49, 51, 51, 51, 51, 54, 54, 57, 57, 62, 62, 62, 62, 62, 62, 66, 66, 73, 73, 73, 73, 76, 76, 87, 87, 88, 88, 88, 88, 93, 93, 93, 93, 106, 106, 106, 106, 109, 109, 111, 111, 114, 114, 114, 114, 129, 129, 129, 129, 141, 141, 177, 177, 334, 334, 334, 334, 357, 357], "L": [34, 34, 36, 36, 42, 42, 43, 43, 46, 46, 50, 50, 58, 58, 60, 60, 64, 64, 66, 66, 67, 67, 73, 73, 73, 73, 75, 75, 80, 80, 86, 86, 90, 90, 91, 91, 92, 92, 94, 94, 99, 99, 101, 101, 105, 105, 107, 107, 118, 118, 119, 119, 125, 125, 130, 130, 137, 137, 176, 176, 334, 334, 334, 334, 357, 357]}, "dispersion_cm-1": {"(ζ, 0, 0)": {"ζ = 0": [0, 0, 0, 43, 43, 47, 47, 49, 50, 51, 52, 53, 53, 58, 58, 62, 63, 63, 64, 67, 68, 70, 70, 71, 72, 73, 76, 76, 77, 78, 79, 79, 85, 86, 90, 90, 93, 93, 94, 95, 101, 104, 104, 104, 107, 107, 113, 114, 114, 119, 119, 120, 120, 131, 133, 135, 135, 136, 174, 180, 332, 338, 338, 341, 342, 360], "ζ = 1/4*": [14, 15, 28, 39, 42, 44, 47, 47, 49, 50, 51, 52, 54, 59, 61, 64, 65, 66, 66, 66, 67, 68, 69, 71, 73, 74, 75, 76, 78, 80, 81, 82, 84, 86, 88, 89, 90, 91, 92, 95, 100, 102, 104, 104, 108, 108, 112, 115, 115, 118, 119, 121, 121, 124, 130, 133, 137, 142, 173, 177, 330, 338, 341, 341, 342, 359], "ζ = 1/2": [24, 27, 30, 35, 44, 46, 46, 47, 48, 50, 50, 52, 55, 56, 64, 64, 64, 64, 66, 67, 68, 69, 70, 73, 73, 75, 75, 76, 77, 81, 82, 84, 84, 86, 88, 88, 89, 91, 91, 96, 99, 103, 104, 107, 108, 108, 110, 110, 116, 118, 121, 121, 122, 124, 126, 129, 140, 144, 173, 175, 329, 339, 341, 341, 343, 357]}, "(ζ, ζ, 0)": {"ζ = 0": [0, 0, 0, 43, 43, 47, 47, 49, 50, 51, 52, 53, 53, 58, 58, 62, 63, 63, 64, 67, 68, 70, 70, 71, 72, 73, 76, 76, 77, 78, 79, 79, 85, 86, 90, 90, 93, 93, 94, 95, 101, 104, 104, 104, 107, 107, 113, 114, 114, 119, 119, 120, 120, 131, 133, 135, 135, 136, 174, 180, 332, 338, 338, 341, 342, 360], "ζ = 1/3*": [29, 29, 34, 34, 36, 44, 46, 46, 49, 50, 50, 54, 55, 59, 59, 64, 65, 65, 65, 67, 68, 68, 72, 72, 75, 75, 75, 78, 78, 81, 81, 84, 84, 86, 87, 87, 88, 92, 92, 95, 102, 102, 104, 104, 108, 109, 110, 110, 117, 118, 118, 120, 125, 125, 128, 128, 142, 142, 174, 174, 329, 340, 340, 342, 342, 356], "ζ = 1/2": [24, 27, 30, 35, 44, 46, 46, 47, 48, 50, 50, 52, 55, 56, 64, 64, 64, 64, 66, 67, 68, 69, 70, 73, 73, 75, 75, 76, 77, 81, 82, 84, 84, 86, 88, 88, 89, 91, 91, 96, 99, 103, 104, 107, 108, 108, 110, 110, 116, 118, 121, 121, 122, 124, 126, 129, 140, 144, 173, 175, 329, 339, 341, 341, 343, 357]}, "(0, 0, ζ)": {"ζ = 0": [0, 0, 0, 43, 43, 47, 47, 49, 50, 50, 52, 52, 53, 58, 58, 62, 63, 63, 64, 67, 69, 70, 70, 71, 72, 72, 76, 76, 77, 77, 78, 79, 85, 85, 87, 90, 90, 93, 93, 95, 104, 104, 104, 107, 107, 107, 113, 114, 114, 119, 119, 120, 120, 122, 135, 135, 136, 143, 174, 180, 332, 332, 338, 338, 342, 369], "ζ = 1/4*": [16, 16, 31, 40, 40, 47, 47, 48, 48, 52, 53, 53, 54, 56, 56, 61, 62, 62, 65, 66, 67, 67, 67, 69, 72, 72, 76, 76, 77, 79, 80, 80, 85, 89, 89, 92, 92, 93, 93, 93, 104, 104, 106, 107, 107, 107, 112, 114, 114, 117, 117, 117, 123, 123, 134, 134, 137, 143, 174, 179, 333, 333, 336, 336, 347, 366], "ζ = 1/2": [29, 29, 29, 29, 49, 49, 49, 49, 51, 51, 51, 51, 54, 54, 57, 57, 62, 62, 62, 62, 62, 62, 66, 66, 73, 73, 73, 73, 76, 76, 87, 87, 88, 88, 88, 88, 93, 93, 93, 93, 106, 106, 106, 106, 109, 109, 111, 111, 114, 114, 114, 114, 129, 129, 129, 129, 141, 141, 177, 177, 334, 334, 334, 334, 357, 357]}}, "density_of_states": {"bin_width_cm-1": 20, "percent_of_modes": [1, 6, 16, 23, 17, 16, 9, 1, 3, 0, 0, 0, 0, 0, 0, 0, 5, 4, 0]}, "mean_frequency_cm-1": 108, "mean_frequency_by_element_cm-1": {"Sr": 105, "O": 328, "I": 73}, "debye_temperature_of_the_mean_frequency_K": 207, "widest_gap_cm-1": 149, "branch_groups": [{"branches": 58, "range_cm-1": [0, 144], "kinetic_energy_percent": {"I": 62, "Sr": 38}}, {"branches": 2, "range_cm-1": [173, 180], "kinetic_energy_percent": {"Sr": 97}}, {"branches": 6, "range_cm-1": [329, 369], "kinetic_energy_percent": {"O": 95}}], "zero_point_energy_meV_per_atom": 20.1, "vibrational_free_energy_meV_per_atom": {"50 K": 18, "100 K": 10, "200 K": -21, "298 K": -64, "600 K": -239, "1000 K": -532}, "vibrational_entropy_J_per_K_mol_atoms": {"50 K": 9.7, "100 K": 21.8, "200 K": 37.0, "298 K": 46.5, "600 K": 63.7, "1000 K": 76.3}, "isochoric_heat_capacity_J_per_K_mol_atoms": {"50 K": 14.3, "100 K": 20.2, "200 K": 23.3, "298 K": 24.1, "600 K": 24.7, "1000 K": 24.9}, "isochoric_specific_heat_at_298_K_J_per_g_K": 0.235, "mean_on_site_force_constant_N_per_m": {"Sr": 68, "O": 105, "I": 45}, "rms_displacement_along_one_axis_at_298_K_Å": {"Sr": 0.128, "O": 0.111, "I": 0.133}, "rms_displacement_along_one_axis_at_0_K_Å": {"Sr": 0.048, "O": 0.061, "I": 0.046}, "rms_displacement_by_axis_at_298_K_Å": {"Sr": {"c": 0.123, "perpendicular to c": 0.13}, "O": {"c": 0.114, "perpendicular to c": 0.11}, "I": {"c": 0.137, "perpendicular to c": 0.132}}}, "structure": {"cell": {"a": 10.465, "c": 8.068}, "sites": [["Sr", "2b", "1/3", "2/3", 0], ["Sr", "6c", 0.2061, 0.7939, 0.3881], ["O", "2b", "1/3", "2/3", 0.2952], ["I", "6c", 0.1342, 0.8658, 0.01], ["I", "6c", 0.4649, 0.5351, 0.6948]], "relaxed_in": "r²SCAN+rVV10", "starting_structure": "a measured one from the Crystallography Open Database"}, "ground_state": {"method": "r²SCAN+rVV10", "program": "dft", "energy_above_hull_meV_per_atom": 0, "magnetic_order": "none"}, "notes_on_the_results": {"notes": ["The zone's boundary is listed only where a wave doubles the cell. The softest mode there has 69% of its kinetic energy on I and 29% on Sr, and moves the atoms mostly along c. I moves furthest.", "The remaining notes are on the crystal's structure and ground state.", "The ground state's band edges weren't searched for again with spin–orbit coupling, so its gap with that may be too wide."]}, "run_times": {"this_property": ["r²SCAN+rVV10 single point (22 atoms, 48 k-points): 55 s on 4 vCPUs (AMD EPYC).", "r²SCAN+rVV10 single point, 62 runs: from 28 s (22 atoms, 48 k-points) to 88 s (44 atoms, 24 k-points) on 16 vCPUs (AMD EPYC), summing to 63 min.", "r²SCAN DFPT permittivity and Born charges with their ground state (22 atoms, 3×3×3 k-mesh, further k-points of its own for the field's response): 38 s on 16 vCPUs (AMD EPYC).", "phonopy, phonon spectrum and thermal properties from given force constants (22 atoms): 3 s on 4 vCPUs (AMD EPYC).", "phonopy, phonon density of states from given force constants (22 atoms): 2 s on 4 vCPUs (AMD EPYC).", "phonopy, phonon dispersion from given force constants (22 atoms): 1 s on 4 vCPUs (AMD EPYC).", "Together these used 17 vCPU-hours."]}}